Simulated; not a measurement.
{"material": "amorphous B₀.₆Si₀.₄O₁.₇ on monolayer MoS₂", "family": "amorphous insulators on monolayer channels", "design": {"channel": "MoS2", "host": "B", "guest": "Si", "share": 0.4, "nitrogen": 0}, "what": "one cell of amorphous B₀.₆Si₀.₄O₁.₇", "formula": "B28O80Si19", "method": "Quenched from the melt with the learned potential PET-MAD, which also gave the vibrations, and relaxed with its cell in r²SCAN (our DFT code). The gap with vibrations is from one snapshot, so its difference from the gap at rest is noisy. A gap is at Γ. It passes over one filled level for every 20 anions, and up to as many empty ones that are spread over fewer than ten atoms. The optical permittivity is from r²SCAN in VASP.", "check_against_measurements": {"summary": "This method failed its check, against 20 barriers for holes by photoemission on MoS₂ and WS₂ of one or more layers. A change of insulator was 1.31 eV off (root mean square), where 0.5 was allowed and predicting no change gives 1.28. The values were 1.0 eV off, and the worst, one each of TiO₂ and ZnO, 2.5 eV. Three changes of channel on silica were 0.95 eV off, against 0.57. Six conduction edges by internal photoemission were from 0.4 eV too low to 1.4 eV too high. These figures are from before hydrogen was tethered to the anions in the melt. The channel's gap, which the barrier for electrons subtracts, is unchecked, as are the density, the permittivity and the bonds.", "properties": {}}, "caveats": ["By our own rule, a cell is partly crystallised if its cations' strongest Bragg peak is over half a perfect crystal's. Glassy ones have 0.15 to 0.4 of it, and some lie between.", "The hybrid's gaps of these glasses can miss those of real films by about 2 eV either way. Silica's is 9.9 eV against a measured 8.9 (Afanas'ev and Stesmans, 2000)."], "quench_ps": 13.8, "partly_crystallised": false, "density_g_cm3": 1.871, "optical_permittivity_zz": 2.022, "gap_ev": {"r2scan": 6.493, "hse06": 7.576, "dielectric_dependent_pbe0": 10.841, "dielectric_dependent_pbe0_with_vibrations": 10.488}, "cations": {"B": {"anions_around": 3.0, "median_bond_angstrom": 1.365}, "Si": {"anions_around": 4.0, "median_bond_angstrom": 1.62}}, "largest_force_left_ev_angstrom": 0.049, "structure_from_learned_potential": {"lattice_angstrom": [[12.357, 0.0, 0.0], [0.0, 12.357, 0.0], [0.0, 0.0, 12.357]], "sites_fractional": [["O", 0.6671, 0.2633, 0.8177], ["O", 0.2336, 0.5259, 0.5562], ["O", 0.1653, 0.3186, 0.0802], ["O", 0.2841, 0.1707, 0.0543], ["O", 0.6387, 0.5455, 0.325], ["O", 0.2368, 0.8329, 0.3206], ["O", 0.775, 0.9406, 0.5567], ["Si", 0.6815, 0.645, 0.3973], ["O", 0.5599, 0.9175, 0.8994], ["O", 0.392, 0.2764, 0.2958], ["O", 0.3978, 0.8628, 0.814], ["O", 0.2811, 0.9299, 0.5389], ["O", 0.0944, 0.7747, 0.8576], ["O", 0.9385, 0.0373, 0.5246], ["B", 0.8914, 0.1596, 0.712], ["O", 0.9393, 0.0805, 0.0285], ["Si", 0.4899, 0.6652, 0.5507], ["B", 0.7469, 0.2746, 0.7433], ["O", 0.5904, 0.1372, 0.5832], ["Si", 0.5749, 0.4605, 0.2484], ["O", 0.1163, 0.165, 0.5242], ["Si", 0.1508, 0.8132, 0.2231], ["Si", 0.0286, 0.6208, 0.1475], ["B", 0.6282, 0.917, 0.8103], ["Si", 0.3536, 0.4011, 0.3077], ["Si", 0.3161, 0.589, 0.9887], ["B", 0.3532, 0.1396, 0.9742], ["O", 0.9169, 0.608, 0.6454], ["O", 0.1172, 0.9752, 0.6153], ["B", 0.8714, 0.3213, 0.2185], ["B", 0.7895, 0.7949, 0.252], ["B", 0.8222, 0.6544, 0.1322], ["O", 0.9276, 0.2448, 0.1626], ["O", 0.7321, 0.3921, 0.9694], ["Si", 0.8387, 0.672, 0.5648], ["Si", 0.999, 0.7801, 0.9465], ["B", 0.6078, 0.1789, 0.483], ["O", 0.8805, 0.7756, 0.8877], ["O", 0.5438, 0.4947, 0.8084], ["O", 0.4014, 0.8978, 0.0047], ["Si", 0.3843, 0.7595, 0.7353], ["O", 0.4475, 0.6594, 0.7934], ["B", 0.3445, 0.0811, 0.773], ["O", 0.2689, 0.0332, 0.7084], ["Si", 0.5155, 0.23, 0.2877], ["O", 0.2561, 0.737, 0.7216], ["B", 0.8428, 0.0244, 0.5784], ["O", 0.2531, 0.5173, 0.0755], ["O", 0.0297, 0.2971, 0.4148], ["O", 0.4658, 0.9776, 0.5529], ["Si", 0.1782, 0.434, 0.1391], ["B", 0.7635, 0.2857, 0.5436], ["O", 0.7209, 0.8578, 0.8197], ["B", 0.228, 0.9792, 0.6219], ["B", 0.0197, 0.5677, 0.6551], ["O", 0.9459, 0.0451, 0.2367], ["O", 0.4456, 0.1029, 0.7351], ["O", 0.9992, 0.139, 0.7011], ["O", 0.9084, 0.6289, 0.1995], ["Si", 0.7425, 0.4614, 0.0792], ["O", 0.2324, 0.6145, 0.8914], ["O", 0.1135, 0.1413, 0.1339], ["B", 0.9472, 0.9352, 0.2494], ["B", 0.4536, 0.8921, 0.9069], ["O", 0.1171, 0.686, 0.2186], ["O", 0.0179, 0.6796, 0.0292], ["O", 0.5416, 0.1599, 0.3956], ["O", 0.8461, 0.965, 0.9126], ["B", 0.5358, 0.1687, 0.0697], ["B", 0.9302, 0.9814, 0.983], ["O", 0.7476, 0.7556, 0.6177], ["O", 0.2145, 0.8433, 0.1106], ["O", 0.3594, 0.6977, 0.0466], ["O", 0.5211, 0.157, 0.179], ["O", 0.7758, 0.7532, 0.1479], ["Si", 0.983, 0.1288, 0.1427], ["O", 0.0008, 0.8981, 0.0072], ["O", 0.6311, 0.2124, 0.0317], ["B", 0.3837, 0.9309, 0.4979], ["O", 0.8706, 0.3015, 0.5193], ["Si", 0.5243, 0.0448, 0.6471], ["O", 0.4404, 0.7689, 0.6165], ["O", 0.0431, 0.8816, 0.2437], ["Si", 0.0442, 0.0794, 0.5916], ["O", 0.8185, 0.4015, 0.1654], ["O", 0.0612, 0.4939, 0.1465], ["O", 0.4052, 0.8889, 0.3969], ["Si", 0.6393, 0.3043, 0.9376], ["O", 0.1682, 0.346, 0.5383], ["B", 0.1022, 0.2701, 0.4941], ["O", 0.3123, 0.11, 0.8752], ["O", 0.5396, 0.5828, 0.6413], ["B", 0.9198, 0.3046, 0.4191], ["O", 0.3465, 0.4295, 0.4347], ["O", 0.5206, 0.3608, 0.9403], ["B", 0.5112, 0.5802, 0.7479], ["O", 0.4444, 0.4794, 0.2511], ["O", 0.7767, 0.5973, 0.4767], ["O", 0.5949, 0.3353, 0.2832], ["O", 0.3916, 0.6065, 0.4885], ["O", 0.621, 0.4768, 0.1277], ["O", 0.0883, 0.6023, 0.7336], ["O", 0.4619, 0.1365, 0.9937], ["O", 0.5809, 0.6957, 0.4641], ["O", 0.8158, 0.0936, 0.6608], ["B", 0.187, 0.2099, 0.088], ["B", 0.3246, 0.5197, 0.4934], ["O", 0.8934, 0.7846, 0.5138], ["B", 0.4923, 0.4588, 0.9003], ["B", 0.1509, 0.4521, 0.5599], ["O", 0.7226, 0.3125, 0.6428], ["B", 0.8151, 0.8647, 0.8741], ["O", 0.0494, 0.4869, 0.5862], ["O", 0.8517, 0.8834, 0.2705], ["O", 0.604, 0.9663, 0.7156], ["Si", 0.1669, 0.6817, 0.8009], ["O", 0.2343, 0.4164, 0.2567], ["O", 0.7324, 0.7475, 0.3335], ["O", 0.787, 0.5829, 0.0562], ["O", 0.8522, 0.2445, 0.7686], ["Si", 0.3435, 0.8194, 0.0926], ["B", 0.8038, 0.8355, 0.5612], ["O", 0.3975, 0.8372, 0.2125], ["O", 0.8614, 0.3215, 0.3284], ["B", 0.346, 0.8528, 0.311], ["O", 0.6981, 0.2409, 0.4669], ["O", 0.4146, 0.5158, 0.95]]}, "structure_after_r2scan": {"lattice_angstrom": [[12.487, -0.059, 0.034], [-0.059, 12.54, 0.003], [0.034, 0.003, 11.996]], "sites_fractional": [["O", 0.6632, 0.2573, 0.8099], ["O", 0.2265, 0.5402, 0.5397], ["O", 0.1579, 0.3257, 0.0917], ["O", 0.293, 0.1991, 0.0601], ["O", 0.633, 0.562, 0.3147], ["O", 0.2369, 0.8217, 0.3367], ["O", 0.7883, 0.9441, 0.5476], ["Si", 0.6779, 0.6578, 0.3912], ["O", 0.5574, 0.9094, 0.914], ["O", 0.3923, 0.2835, 0.3053], ["O", 0.3972, 0.8572, 0.8244], ["O", 0.288, 0.9326, 0.5479], ["O", 0.0907, 0.7665, 0.8633], ["O", 0.9482, 0.0455, 0.5142], ["B", 0.896, 0.163, 0.7091], ["O", 0.9478, 0.0737, 0.0145], ["Si", 0.4851, 0.6747, 0.5468], ["B", 0.7479, 0.2698, 0.7395], ["O", 0.6007, 0.1288, 0.5964], ["Si", 0.5731, 0.4654, 0.2507], ["O", 0.1181, 0.1802, 0.5099], ["Si", 0.1486, 0.8055, 0.2391], ["Si", 0.0181, 0.617, 0.1648], ["B", 0.6273, 0.9062, 0.8241], ["Si", 0.3566, 0.4069, 0.3122], ["Si", 0.3073, 0.581, 0.9861], ["B", 0.3587, 0.1466, 0.9878], ["O", 0.9164, 0.6118, 0.6361], ["O", 0.1253, 0.9952, 0.6092], ["B", 0.8748, 0.3168, 0.1975], ["B", 0.7954, 0.799, 0.2444], ["B", 0.8175, 0.6498, 0.1309], ["O", 0.9332, 0.2389, 0.1485], ["O", 0.7174, 0.4021, 0.9492], ["Si", 0.8396, 0.6782, 0.5573], ["Si", 0.9956, 0.7719, 0.9545], ["B", 0.6134, 0.1717, 0.4933], ["O", 0.8788, 0.7649, 0.8938], ["O", 0.5229, 0.4873, 0.8002], ["O", 0.3982, 0.889, 0.02], ["Si", 0.38, 0.7586, 0.7411], ["O", 0.4357, 0.6539, 0.796], ["B", 0.3495, 0.0772, 0.7858], ["O", 0.2712, 0.035, 0.7202], ["Si", 0.5158, 0.2419, 0.3045], ["O", 0.2529, 0.7401, 0.7239], ["B", 0.8543, 0.028, 0.5704], ["O", 0.2387, 0.5261, 0.0832], ["O", 0.0299, 0.3044, 0.3928], ["O", 0.4739, 0.9741, 0.558], ["Si", 0.1723, 0.4389, 0.1519], ["B", 0.7721, 0.2773, 0.5354], ["O", 0.7146, 0.8421, 0.8362], ["B", 0.2333, 0.9881, 0.6266], ["B", 0.0179, 0.5722, 0.6434], ["O", 0.9551, 0.0445, 0.2285], ["O", 0.4517, 0.0918, 0.7482], ["O", 0.0036, 0.153, 0.6934], ["O", 0.8945, 0.6172, 0.2068], ["Si", 0.7396, 0.4586, 0.0674], ["O", 0.2248, 0.6049, 0.8862], ["O", 0.1192, 0.1424, 0.1186], ["B", 0.9572, 0.9369, 0.2475], ["B", 0.4518, 0.8848, 0.9204], ["O", 0.0977, 0.6857, 0.2435], ["O", 0.0138, 0.6753, 0.0423], ["O", 0.5348, 0.1698, 0.4144], ["O", 0.8484, 0.9529, 0.9086], ["B", 0.5411, 0.1768, 0.08], ["B", 0.9326, 0.9724, 0.9788], ["O", 0.7572, 0.7646, 0.6165], ["O", 0.2134, 0.821, 0.1206], ["O", 0.3602, 0.6882, 0.0378], ["O", 0.533, 0.1717, 0.1935], ["O", 0.7852, 0.753, 0.1392], ["Si", 0.9902, 0.126, 0.13], ["O", 0.9975, 0.89, 0.0133], ["O", 0.6313, 0.2216, 0.0321], ["B", 0.39, 0.9255, 0.5072], ["O", 0.8757, 0.3011, 0.5057], ["Si", 0.5315, 0.0367, 0.658], ["O", 0.4401, 0.7735, 0.6216], ["O", 0.0542, 0.889, 0.2556], ["Si", 0.0509, 0.0941, 0.5818], ["O", 0.826, 0.3917, 0.1344], ["O", 0.0559, 0.4938, 0.1682], ["O", 0.4085, 0.8748, 0.4071], ["Si", 0.6315, 0.3058, 0.9288], ["O", 0.1674, 0.3603, 0.5157], ["B", 0.1027, 0.282, 0.4745], ["O", 0.3172, 0.108, 0.8901], ["O", 0.5263, 0.5852, 0.6351], ["B", 0.9211, 0.3074, 0.4012], ["O", 0.3596, 0.4439, 0.4409], ["O", 0.51, 0.3514, 0.9319], ["B", 0.4956, 0.5767, 0.744], ["O", 0.4438, 0.4807, 0.2437], ["O", 0.771, 0.6071, 0.4703], ["O", 0.5907, 0.3495, 0.3086], ["O", 0.3841, 0.6265, 0.48], ["O", 0.6229, 0.462, 0.1273], ["O", 0.0863, 0.606, 0.7233], ["O", 0.4647, 0.1351, 0.011], ["O", 0.5799, 0.7061, 0.4631], ["O", 0.8256, 0.0933, 0.6567], ["B", 0.1897, 0.2213, 0.0887], ["B", 0.3235, 0.5358, 0.487], ["O", 0.8978, 0.786, 0.501], ["B", 0.4751, 0.4471, 0.8945], ["B", 0.1475, 0.4635, 0.5415], ["O", 0.7312, 0.3098, 0.6355], ["B", 0.8133, 0.8517, 0.8796], ["O", 0.0463, 0.4929, 0.5716], ["O", 0.8623, 0.8828, 0.2618], ["O", 0.6093, 0.9576, 0.7265], ["Si", 0.1626, 0.6793, 0.7989], ["O", 0.236, 0.4217, 0.268], ["O", 0.7307, 0.7593, 0.3273], ["O", 0.7783, 0.5817, 0.0529], ["O", 0.8502, 0.2406, 0.771], ["Si", 0.3413, 0.8012, 0.1003], ["B", 0.8139, 0.8404, 0.5535], ["O", 0.3947, 0.8085, 0.224], ["O", 0.8601, 0.3238, 0.3103], ["B", 0.3457, 0.8346, 0.3241], ["O", 0.7098, 0.2186, 0.4652], ["O", 0.3945, 0.4951, 0.9495]]}, "run_times": ["r²SCAN and HSE06 on the channel in our DFT code, 2 runs (3 to 12 atoms): 8 to 30 s each on 16 vCPUs (AMD EPYC, Intel Xeon).", "melt, quench and vibrations of the glass with PET-MAD, 6 runs (127 atoms): 986 to 2,256 s each on 4 vCPUs (AMD EPYC, Intel Xeon).", "r²SCAN relaxation of the glass in our DFT code, 6 runs (127 atoms): 187 to 671 s each on 16 vCPUs (AMD EPYC).", "levels of the glass in our DFT code, once with HSE06 and twice with dielectric-dependent PBE0, 6 runs (127 atoms): 265 to 367 s each on 16 vCPUs (AMD EPYC, Intel Xeon).", "melt and quench of the film with PET-MAD, 16 runs (147 atoms): 2,147 to 4,354 s each on 4 vCPUs (AMD EPYC).", "relaxation of the sheet on the film with PET-MAD and D3, 16 runs (183 atoms): 515 to 844 s each on 4 vCPUs (AMD EPYC).", "r²SCAN+rVV10 relaxation of the stack in our DFT code, 16 runs (183 atoms): 61 to 147 s each on 16 vCPUs (AMD EPYC, Intel Xeon)."]}